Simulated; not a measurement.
{"film": "amorphous InGaZnO₄ (cooled at 3 K/ps)", "defect": "an oxygen vacancy", "method": "Plane-wave PAW DFT in VASP 6.6.1, with the potentials In_d, Ga_d_GW, Zn, O and H, at 450 eV, in a periodic amorphous cell of about 72 metal atoms, made self-consistent at the one k-point (¼, ¼, ¼). Each run begins with a rough one in PBEsol, which in a charged cell gives a BRMIX warning, as it starts from neutral atoms. Every run is a single point at a structure that r²SCAN relaxed in our DFT code, in a cell that a learned potential had quenched. A defect's structure is a minimum from a search about one site. It needn't be the lowest there, nor its charge the stable one. The cell has one defect for about 100 O, and a uniform background cancels any charge. Its O are matched to the perfect film's by the least movement, which also names any vacant site, and a distance from the defect is from the nearest of that site and its H. r²SCAN and LAK are meta-GGAs, and HSE06 is a screened hybrid. A quadrupole coupling, as NMR sees it, is C_Q = eQV_zz/h, where V_zz is the largest principal value in size of the electric field gradient at the nucleus, with the atoms at rest and no spin. η is that tensor's asymmetry, from 0 to 1, and near 1 the sign of C_Q means little. Q is 2.85783 for ²H, −25.58 for ¹⁷O, 772 for ¹¹⁵In, 107 for ⁷¹Ga and 122 for ⁶⁷Zn, in mb (Pyykkö, Mol. Phys. 116, 1328, 2018), the last good to 8%. The cores are frozen, so their polarisation is left out. The atoms described are any H, any hydroxyl's O, the nearest metal to any H on metal and, where electrons are trapped, the nearby metal or pair of metals whose spheres gain most s electrons in r²SCAN. Beside an H, those must also match the metals that hold the electrons in our DFT code. If that leaves no O or no metal, the most changed one is added, which is that within 4 Å whose 1s level the defect moves most, up or down. In, Ga and Zn count as bonded to O within 2.65, 2.35 and 2.5 Å, and to H within 2.45, 2.2 and 2.25, and H to O within 1.3.", "film's_making": "The film is modelled by 8 cubic, periodic and stoichiometric cells of 168 atoms, with no surface and no hydrogen of their own. A learned potential cooled each from a melt, at 3 K/ps from 1,900 to 700 K, at no pressure. r²SCAN relaxed the cells to zero pressure, though a cube keeps a shear stress of about 1 GPa, and aged them: it put a vacancy (neutral, and +2) or a proton at each O, or a hydride beside each metal atom, relaxed, undid that and relaxed again, and kept any form that was over 0.04 eV lower with no O–O or metal–metal bond. A wider search can still find lower ones. A sputtered or ALD film isn't made so, and its structure may differ.", "known_errors": "Against PySCF's r²SCAN with all electrons in 11 small molecules, the gradients at In, Ga and Zn were on average 10 to 12% too small with the usual potentials, and 2 to 4% with semicore ones, which free the next s and p shells. With either they were about 4% too small at O, and 3% too large at H. In four cells of amorphous InGaZnO₄, semicore potentials raised In's by 10%, Ga's by 9% and Zn's by 4%. No value here is corrected for that. In five defects' cells with the usual potentials, a cutoff of 600 eV or four k-points moved an element's in r²SCAN by under 1% on average. No larger cell was tried, and no second code has repeated a film.", "lab_check": "Against seven measured couplings of Zn, Ga and O in crystalline oxides and hydroxides, r²SCAN's median miss was 20%, which misses our bar of 15%, LAK's 20% and HSE06's 18%. r²SCAN's were 20 to 26% too small at three Ga, 43% at the one Zn, and up to 17% too large at three O. With semicore potentials, which we tried afterwards, its median miss was 18%. We found none at In or H, or in a film.", "series": "Quadrupole couplings: oxygen vacancies in amorphous InGaZnO₄ (cooled at 3 K/ps)", "cell": {"name": "cell 3, site 115, from a later search", "atoms_with_no_defect": "In24 Ga24 Zn24 O96", "side_Å": 12.85, "film's_density_g/cm³": 5.88}, "charge": "+2", "metals_about_the_vacant_site_in_the_perfect_film": "GaZn2", "atoms_within_4_Å_of_the_defect_or_described_below,_by_their_numbers_in_this_cell,_xyz_in_Å": "the vacant site: 0.00 0.00 0.00; Zn 50: 1.68 0.38 -1.15; O 163: 0.52 1.92 -0.75; Ga 38: -0.55 1.90 0.78; O 79: -1.23 -1.61 -1.37; O 157: -2.18 1.15 0.26; O 138: 0.92 1.51 1.81; O 85: 2.70 -0.19 0.47; Zn 66: -1.55 -2.39 0.35; In 18: -2.42 0.09 -1.59; Ga 25: 1.72 0.00 2.54; O 165: -0.80 0.55 -2.94; Ga 32: -0.08 -1.43 -2.83; O 113: -2.24 -1.41 1.89; O 153: 1.69 -0.90 -2.65; O 86: 1.65 -1.87 2.33; Ga 40: 2.85 -2.00 0.92; In 21: -0.21 2.62 -2.55; O 119: -0.23 -3.76 0.44; O 128: 0.30 -0.01 3.83; Zn 62: -3.66 -0.23 1.19; O 144: -1.57 3.21 1.72", "about_this_form": ["The film doesn't go back once this defect is undone, so its changes include a lasting rearrangement."], "nuclei": [{"nucleus": "¹⁷O of atom 165", "is": "the most changed O within 4 Å", "neighbours_(and_how_many_O_each_metal_has)": "Ga at 2.11 Å (5 O), In at 2.16 Å (5 O), In at 2.18 Å (5 O), In at 2.20 Å (6 O)", "from_the_defect_Å": 3.09, "in_the_perfect_film": "Ga at 1.90 Å (4 O), In at 2.18 Å (5 O), In at 2.27 Å (6 O), In at 2.27 Å (5 O)", "moved_from_there_Å": 0.14, "in_the_perfect_film_in_r²SCAN": {"C_Q_MHz": -2.87, "η": 0.57}, "C_Q_MHz": {"r²SCAN": -1.49, "LAK": -1.39, "HSE06": -1.52}, "η": {"r²SCAN": 0.81, "LAK": 0.89, "HSE06": 0.76}}, {"nucleus": "⁷¹Ga of atom 38", "is": "the most changed metal within 4 Å", "neighbours": "O at 1.83, 1.86, 1.88 and 1.91 Å; nearest metal Ga at 2.84 Å", "from_the_defect_Å": 2.13, "in_the_perfect_film": "O at 1.87, 1.90, 1.93, 1.97 and 2.09 Å; nearest metal Ga at 2.92 Å", "moved_from_there_Å": 0.21, "in_the_perfect_film_in_r²SCAN": {"C_Q_MHz": -7.5, "η": 0.75}, "C_Q_MHz": {"r²SCAN": 30.2, "LAK": 30.2, "HSE06": 31.3}, "η": {"r²SCAN": 0.42, "LAK": 0.42, "HSE06": 0.43}}], "other_atoms_within_4_Å": {"columns": "the atom (and its neighbours), its distance from the defect in Å, C_Q in MHz in the perfect film in r²SCAN, the same here in r²SCAN, LAK and HSE06, and η here in r²SCAN", "rows": ["Zn 50 (4 O) 2.07 28.6 17.4 17.9 17.8 0.71", "O 163 (InGaZn) 2.12 4.35 4.27 3.99 4.44 0.64", "O 79 (InGaZn, was In2GaZn) 2.44 4.71 -4.18 -3.89 -4.33 0.83", "O 157 (InGa2Zn) 2.48 3.45 3.75 3.53 3.89 0.62", "O 138 (Ga2Zn, was InGa2Zn) 2.53 3.89 6.56 6.31 6.67 0.50", "O 85 (Ga2Zn2) 2.75 2.46 -2.52 -2.32 -2.71 0.32", "Zn 66 (4 O) 2.87 39.2 32.5 33.3 33.1 0.24", "In 18 (5 O) 2.90 -125 171 168 181 0.27", "Ga 25 (5 O) 3.07 -15.6 -15.4 -15.5 -15.9 0.88", "Ga 32 (5 O, was 4 O) 3.17 16.7 19.2 19.5 20.0 0.19", "O 113 (In2Zn2) 3.25 2.33 2.80 2.65 2.80 0.77", "O 153 (InGaZn2) 3.27 2.31 3.30 3.08 3.43 0.41", "O 86 (Ga2Zn) 3.41 3.18 4.54 4.23 4.73 0.52", "Ga 40 (4 O) 3.60 -21.0 -20.7 -20.6 -21.6 0.15", "In 21 (5 O) 3.66 -319 263 260 277 0.75", "O 119 (In2Zn) 3.79 5.61 4.55 4.23 4.74 0.79", "O 128 (In2Ga) 3.84 4.43 4.65 4.31 4.87 0.12", "Zn 62 (5 O) 3.85 18.0 16.0 16.4 16.5 0.62", "O 144 (InGa2) 3.97 5.03 5.57 5.18 5.84 0.28"]}, "run_times": ["r²SCAN ground state, with core levels and field gradients, in VASP, 2 runs (167 to 168 atoms): 554 to 847 s each on 16 vCPUs (AMD EPYC, Intel Xeon).", "LAK ground state, with core levels and field gradients, in VASP (167 atoms): 830 s on 16 vCPUs (AMD EPYC).", "HSE06 ground state, with core levels and field gradients, in VASP (167 atoms): 3,296 s on 16 vCPUs (AMD EPYC)."]}